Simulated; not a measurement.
{"formula": "Hg2OsF8", "space_group": "P-1", "property": "relaxed structure and formation energy", "method": {"name": "r²SCAN", "program": "dft", "known_error": "On oxides and halides in our tests, it missed measured formation enthalpies by 0.07 eV per atom and volumes by 1% on average. Its competing phases and elements may have used any of our builds. Put on one zero, their energies agreed within 0.13 meV per atom in nine of ten, but about one magnetic run in fifty ended in another state."}, "notes": ["A learned potential took the relaxation's first steps, and DFT finished it. No distortion of lower symmetry was looked for, except any that an order of spins or orbitals brings, so the crystal may be unstable against one.", "The values with spin–orbit coupling rest on a further run, with no atom moved and the spins started along c. All the others leave it out.", "The hull is built from a list of measured and predicted phases of these elements, in the same method. Most of those were relaxed by a learned potential and then loosely by DFT, which in a few left the potential's cell as it was.", "In our tests the cohesive energies of 22 transition metals missed by 0.4 eV per atom on average, and a compound carries its elements' errors in proportion.", "A label such as F1 counts that element's sites, in the structure's order.", "The formation energy is relative to solid Hg, hcp Os and F₂ molecules.", "Our list of phases has no other structure of this formula, so none was compared.", "Its gap is called direct or indirect in the zone of the magnetic cell, which is twice as large as the crystal's primitive cell and folds its bands.", "The magnetic orders were compared without spin–orbit coupling, which is strong on Os, and can change which is lowest.", "r²SCAN can choose the wrong magnetic order, or give one to a crystal that really has none."], "caution": "Some of these results are doubtful; see the notes after them.", "structure": {"cell": {"a": 4.536, "b": 5.797, "c": 6.624, "alpha": 72.04, "beta": 83.4, "gamma": 77.36}, "sites": [["Hg", "2i", 0.1877, 0.6382, 0.6449], ["Os", "1a", 0, 0, 0], ["F", "2i", 0.1036, 0.986, 0.2843], ["F", "2i", 0.251, 0.6946, 0.9644], ["F", "2i", 0.2953, 0.1905, 0.8654], ["F", "2i", 0.288, 0.4115, 0.4122]], "relaxed_in": "r²SCAN", "before_relaxation": {"source": "a calculated one from the Alexandria database", "space_group": "P-1", "cell": {"a": 4.645, "b": 6.016, "c": 6.762, "alpha": 73.98, "beta": 82.89, "gamma": 77.64}, "sites": [["Hg", "2i", 0.1857, 0.6412, 0.641], ["Os", "1a", 0, 0, 0], ["F", "2i", 0.1126, 0.9942, 0.2737], ["F", "2i", 0.2678, 0.7175, 0.9519], ["F", "2i", 0.2731, 0.1997, 0.8635], ["F", "2i", 0.2883, 0.4147, 0.4082]]}}, "values": {"formation_energy_eV_per_atom": -1.728, "energy_above_hull_meV_per_atom": 26, "cohesive_energy_eV_per_atom": 3.19, "band_gap_eV": 0.51, "gap_is_direct": false, "least_direct_gap_eV": 0.58, "density_g_per_cm3": 7.65, "volume_Å3_per_atom": 14.68, "magnetic_order": "antiferromagnetic", "kind_of_order_is_decided_in_this_method": true, "net_moment_μB_per_formula_unit": 0.0, "formation_energy_with_spin_orbit_eV_per_atom": -1.722, "band_gap_with_spin_orbit_eV": 0.52, "dimensions_of_bonding": 3, "is_polar": false, "nearest_neighbours_Å": {"Os–F": 1.89, "Hg–F": 2.27}, "neighbours": {"Hg": "7 F at 2.27 to 2.61 Å", "Os": "6 F (2 at 1.89, 2 at 1.95 and 2 at 1.97 Å) [OsF₆ octahedron, angles 79 to 101°]", "F1": "1 Os at 1.97 Å and 2 Hg at 2.44 and 2.61 Å", "F2": "1 Os at 1.95 Å and 1 Hg at 2.30 Å (Os–F–Hg 112°)", "F3": "1 Os at 1.89 Å and 1 Hg at 2.53 Å (Os–F–Hg 125°)", "F4": "3 Hg (1 at 2.27 and 2 at 2.33 Å)"}, "shortest_distances_of_other_pairs_Å": {"Hg–Os": 3.53, "Hg–Hg": 3.6}, "lowest_mixture_of_other_formulas": [{"formula": "HgF2", "space_group": "Fm-3m", "share_of_atoms": 0.364, "formation_energy_eV_per_atom": -1.614, "structure_is_from": "the Materials Project"}, {"formula": "OsF5", "space_group": "P2_1/c", "share_of_atoms": 0.364, "formation_energy_eV_per_atom": -1.936, "structure_is_from": "the Materials Project"}, {"formula": "Hg2OsF6", "space_group": "Cmmm", "share_of_atoms": 0.273, "formation_energy_eV_per_atom": -1.699, "structure_is_from": "Alexandria"}], "energy_above_that_mixture_meV_per_atom": 26}, "notes_on_the_results": {"notes": ["Through its 7 F, Hg shares edges with 3 Hg and 1 Os, and corners with 2 Hg and 2 Os. Through its 6 F, Os shares edges with 2 Hg, and corners with 4 Hg.", "Without a U, the gap in r²SCAN of a compound with moments on an open d shell can be several times too narrow.", "By the formula's charges, its Os has four 5d electrons, and in an octahedron spin–orbit coupling usually leaves such an ion with no moment (J = 0). So the real crystal may well have no moments on Os, and no order of them. In our tests K₂OsBr₆ and Ba₂YIrO₆ kept their moments even with the coupling, though both are really non-magnetic (Warzanowski et al., doi:10.1103/PhysRevB.108.125120, 2023; and Hammerath et al., arXiv:1707.06027, 2017)."]}, "run_times": {"relaxation_and_ground_state": ["The learned potential PET-MAD, first guess at the structure, which DFT may not use (11 atoms): 13 s on 4 vCPUs (Intel Xeon).", "r²SCAN single point, 3 runs (11 atoms): from 12 s (80 k-points, light settings) to 16 s (80 k-points, spin-polarised, light settings) on 4 vCPUs (Intel Xeon), summing to 43 s.", "r²SCAN single point, 12 runs (spin-polarised): from 5 s (11 atoms, 90 k-points, light settings) to 29 s (11 atoms, 288 k-points) on 16 vCPUs (Intel Xeon), summing to 1.8 min.", "r²SCAN relaxation, 4 runs (spin-polarised): from 12 s (11 atoms, 120 k-points, 10 steps) to 26 s (22 atoms, 140 k-points, 3 steps) on 16 vCPUs, summing to 79 s.", "r²SCAN single point with band energies, 4 runs (22 atoms, spin-polarised): from 16 s (140 k-points, bands at 82 k-points) to 76 s (140 k-points, bands at 231 k-points) on 16 vCPUs, summing to 2.3 min.", "r²SCAN+SOC single point with band energies (22 atoms, 48 k-points, bands at 15 k-points): 45 s on 16 vCPUs (Intel Xeon).", "Together these used 1.7 vCPU-hours."]}}